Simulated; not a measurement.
{"series": "On MgF₂(110), Si(CH₃)₃L hands one L to one Mg atom, and leaves with one of the surface's halogen atoms", "what_changes": "the ligand L", "about": "These values are gathered from the members' own records, and the series may have further members that aren't given here. A pair of members is compared in the methods that have both. The methods disagree on it if two put it in opposite orders, each by more than any stated margin, and it's otherwise too close to tell if one is within that margin. Signs are counted likewise. A percentage is null where the mean size is within the margin. Agreement between methods doesn't show that they're right.", "quantities": [{"quantity": "the barrier from the lowest earlier minimum on the surface to the saddle, in eV", "methods_and_checks": ["A model of a step in thermal atomic layer etching. Materials and reagents are varied systematically, so this pair needn't be a known or workable etch. A star marks what is bound to the surface. Each gas is the one written molecule, though some would condense or form dimers, as those of Al and Ga do strongly. Plane-wave PAW DFT on slabs in the DFT code, with no zero-point terms. A learned potential proposed the structures, r²SCAN+rVV10 converged them, and any other method is a single point on those. This sort missed our check against the temperatures at which chlorosilanes begin to exchange Cl for F on fluoride powders, which tests only an order. Over 14 cases, the path's highest point over the free reagent in r²SCAN+rVV10 put 16 of 22 like pairs (73%) in the measured order, where the mark was 75% and chance gives 50%. No other reagent or sort of surface was tested. Si(CH₃)₄, which doesn't react, lay above SiCl₄ on 5 of the 5 fluorides that have both values, where the mark was 5 of 6. No single step's measured barrier was found. RPBE has no dispersion term, so can put a state that dispersion binds, as it does a large adsorbed molecule, far too high. The methods' agreement is therefore also counted without it. A search with twice the effort and another seed led DFT to a highest saddle or a product over 0.1 eV lower in 8 of 28 repeated cases (by up to 1.19 eV), and to another sort of outcome in 3. On bare oxides alone, it found a lower one in 4 of 7. "], "members": [{"member": "CH₃", "note": "F* + Si(CH₃)₄ → CH₃* + SiF(CH₃)₃. Si goes to a bridging F that isn't bonded to that Mg atom. Once the gas had left, the ligand moved to another atom.", "r²SCAN+rVV10": 2.52, "HSE06-D3(BJ)": 2.58, "rev-vdW-DF2": 2.44, "RPBE": 2.64, "ωB97M-V": 2.53}, {"member": "Cl", "note": "F* + SiCl(CH₃)₃ → Cl* + SiF(CH₃)₃. Si goes to a bridging F that isn't bonded to that Mg atom. Once the gas had left, the ligand moved to another atom.", "r²SCAN+rVV10": 0.96, "HSE06-D3(BJ)": 0.99, "rev-vdW-DF2": 0.9, "RPBE": 1.0, "ωB97M-V": 0.94}, {"member": "NMe₂", "note": "F* + Si(CH₃)₃(NMe₂) → NMe₂* + SiF(CH₃)₃. NMe₂ is dimethylamide. Si goes to a bridging F that isn't bonded to that Mg atom. In r²SCAN+rVV10 this path's own products lie 1.0 eV above the saddle.", "r²SCAN+rVV10": 1.79, "HSE06-D3(BJ)": 1.82, "rev-vdW-DF2": 1.75, "RPBE": 1.87, "ωB97M-V": 1.82}], "agreement": {"margin": 0.03, "all methods but RPBE": {"on_each_member's_sign": {"agree": 3, "disagree": 0}, "on_each_pair's_order": {"agree": 3, "disagree": 0}}, "all methods": {"on_each_member's_sign": {"agree": 3, "disagree": 0}, "on_each_pair's_order": {"agree": 3, "disagree": 0}}, "HSE06-D3(BJ) against r²SCAN+rVV10": {"on_each_member's_sign": {"agree": 3, "disagree": 0}, "on_each_pair's_order": {"agree": 3, "disagree": 0}, "mean_difference": 0.04, "mean_absolute_difference_as_percent_of_the_mean_size": 2.3, "mean_absolute_difference_in_changes_between_members_as_percent_of_their_mean_size": 1.9}, "rev-vdW-DF2 against r²SCAN+rVV10": {"on_each_member's_sign": {"agree": 3, "disagree": 0}, "on_each_pair's_order": {"agree": 3, "disagree": 0}, "mean_difference": -0.06, "mean_absolute_difference_as_percent_of_the_mean_size": 3.4, "mean_absolute_difference_in_changes_between_members_as_percent_of_their_mean_size": 2.6}, "ωB97M-V against r²SCAN+rVV10": {"on_each_member's_sign": {"agree": 3, "disagree": 0}, "on_each_pair's_order": {"agree": 3, "disagree": 0}, "mean_difference": 0.00667, "mean_absolute_difference_as_percent_of_the_mean_size": 1.1, "mean_absolute_difference_in_changes_between_members_as_percent_of_their_mean_size": 3.2}, "RPBE against r²SCAN+rVV10": {"on_each_member's_sign": {"agree": 3, "disagree": 0}, "on_each_pair's_order": {"agree": 3, "disagree": 0}, "mean_difference": 0.08, "mean_absolute_difference_as_percent_of_the_mean_size": 4.6, "mean_absolute_difference_in_changes_between_members_as_percent_of_their_mean_size": 5.1}}}, {"quantity": "the largest rise on the whole way from the reactants to the products, any desorption included, in eV", "methods_and_checks": ["A model of a step in thermal atomic layer etching. Materials and reagents are varied systematically, so this pair needn't be a known or workable etch. A star marks what is bound to the surface. Each gas is the one written molecule, though some would condense or form dimers, as those of Al and Ga do strongly. Plane-wave PAW DFT on slabs in the DFT code, with no zero-point terms. A learned potential proposed the structures, r²SCAN+rVV10 converged them, and any other method is a single point on those. This sort missed our check against the temperatures at which chlorosilanes begin to exchange Cl for F on fluoride powders, which tests only an order. Over 14 cases, the path's highest point over the free reagent in r²SCAN+rVV10 put 16 of 22 like pairs (73%) in the measured order, where the mark was 75% and chance gives 50%. No other reagent or sort of surface was tested. Si(CH₃)₄, which doesn't react, lay above SiCl₄ on 5 of the 5 fluorides that have both values, where the mark was 5 of 6. No single step's measured barrier was found. RPBE has no dispersion term, so can put a state that dispersion binds, as it does a large adsorbed molecule, far too high. The methods' agreement is therefore also counted without it. A search with twice the effort and another seed led DFT to a highest saddle or a product over 0.1 eV lower in 8 of 28 repeated cases (by up to 1.19 eV), and to another sort of outcome in 3. On bare oxides alone, it found a lower one in 4 of 7. "], "members": [{"member": "CH₃", "note": "F* + Si(CH₃)₄ → CH₃* + SiF(CH₃)₃. Si goes to a bridging F that isn't bonded to that Mg atom. Once the gas had left, the ligand moved to another atom.", "r²SCAN+rVV10": 2.52, "HSE06-D3(BJ)": 2.58, "rev-vdW-DF2": 2.44, "RPBE": 2.76, "ωB97M-V": 2.53}, {"member": "Cl", "note": "F* + SiCl(CH₃)₃ → Cl* + SiF(CH₃)₃. Si goes to a bridging F that isn't bonded to that Mg atom. Once the gas had left, the ligand moved to another atom. In r²SCAN+rVV10 it is the leaving molecule's desorption (with any later settling of the surface), after the exchange, from the most strongly bound state that a separate search found, into which no path was calculated. Along the path alone it's 0.96 eV.", "r²SCAN+rVV10": 1.41, "HSE06-D3(BJ)": 1.42, "rev-vdW-DF2": 1.21, "RPBE": 1.0, "ωB97M-V": 1.38}, {"member": "NMe₂", "note": "F* + Si(CH₃)₃(NMe₂) → NMe₂* + SiF(CH₃)₃. NMe₂ is dimethylamide. Si goes to a bridging F that isn't bonded to that Mg atom. In r²SCAN+rVV10 this path's own products lie 1.0 eV above the saddle.", "r²SCAN+rVV10": 2.75, "HSE06-D3(BJ)": 2.72, "rev-vdW-DF2": 2.49, "RPBE": 2.13, "ωB97M-V": 2.73}], "agreement": {"margin": 0.03, "all methods but RPBE": {"on_each_member's_sign": {"agree": 3, "disagree": 0}, "on_each_pair's_order": {"agree": 3, "disagree": 0}}, "all methods": {"on_each_member's_sign": {"agree": 3, "disagree": 0}, "on_each_pair's_order": {"agree": 2, "disagree": 1}}, "HSE06-D3(BJ) against r²SCAN+rVV10": {"on_each_member's_sign": {"agree": 3, "disagree": 0}, "on_each_pair's_order": {"agree": 3, "disagree": 0}, "mean_difference": 0.0133, "mean_absolute_difference_as_percent_of_the_mean_size": 1.5, "mean_absolute_difference_in_changes_between_members_as_percent_of_their_mean_size": 6.7}, "rev-vdW-DF2 against r²SCAN+rVV10": {"on_each_member's_sign": {"agree": 3, "disagree": 0}, "on_each_pair's_order": {"agree": 3, "disagree": 0}, "mean_difference": -0.18, "mean_absolute_difference_as_percent_of_the_mean_size": 8.1, "mean_absolute_difference_in_changes_between_members_as_percent_of_their_mean_size": 13.4}, "ωB97M-V against r²SCAN+rVV10": {"on_each_member's_sign": {"agree": 3, "disagree": 0}, "on_each_pair's_order": {"agree": 3, "disagree": 0}, "mean_difference": -0.0133, "mean_absolute_difference_as_percent_of_the_mean_size": 0.9, "mean_absolute_difference_in_changes_between_members_as_percent_of_their_mean_size": 3.0}, "RPBE against r²SCAN+rVV10": {"on_each_member's_sign": {"agree": 3, "disagree": 0}, "on_each_pair's_order": {"agree": 2, "disagree": 1}, "mean_difference": -0.263, "mean_absolute_difference_as_percent_of_the_mean_size": 19.0, "mean_absolute_difference_in_changes_between_members_as_percent_of_their_mean_size": 64.2}}}, {"quantity": "the saddle's energy from the gas, in eV", "methods_and_checks": ["A model of a step in thermal atomic layer etching. Materials and reagents are varied systematically, so this pair needn't be a known or workable etch. A star marks what is bound to the surface. Each gas is the one written molecule, though some would condense or form dimers, as those of Al and Ga do strongly. Plane-wave PAW DFT on slabs in the DFT code, with no zero-point terms. A learned potential proposed the structures, r²SCAN+rVV10 converged them, and any other method is a single point on those. This sort missed our check against the temperatures at which chlorosilanes begin to exchange Cl for F on fluoride powders, which tests only an order. Over 14 cases, the path's highest point over the free reagent in r²SCAN+rVV10 put 16 of 22 like pairs (73%) in the measured order, where the mark was 75% and chance gives 50%. No other reagent or sort of surface was tested. Si(CH₃)₄, which doesn't react, lay above SiCl₄ on 5 of the 5 fluorides that have both values, where the mark was 5 of 6. No single step's measured barrier was found. RPBE has no dispersion term, so can put a state that dispersion binds, as it does a large adsorbed molecule, far too high. The methods' agreement is therefore also counted without it. A search with twice the effort and another seed led DFT to a highest saddle or a product over 0.1 eV lower in 8 of 28 repeated cases (by up to 1.19 eV), and to another sort of outcome in 3. On bare oxides alone, it found a lower one in 4 of 7. "], "members": [{"member": "CH₃", "note": "F* + Si(CH₃)₄ → CH₃* + SiF(CH₃)₃. Si goes to a bridging F that isn't bonded to that Mg atom. Once the gas had left, the ligand moved to another atom.", "r²SCAN+rVV10": 1.58, "HSE06-D3(BJ)": 1.6, "rev-vdW-DF2": 1.7, "RPBE": 2.76, "ωB97M-V": 1.62}, {"member": "Cl", "note": "F* + SiCl(CH₃)₃ → Cl* + SiF(CH₃)₃. Si goes to a bridging F that isn't bonded to that Mg atom. Once the gas had left, the ligand moved to another atom.", "r²SCAN+rVV10": -0.07, "HSE06-D3(BJ)": -0.1, "rev-vdW-DF2": 0.05, "RPBE": 1.01, "ωB97M-V": -0.08}, {"member": "NMe₂", "note": "F* + Si(CH₃)₃(NMe₂) → NMe₂* + SiF(CH₃)₃. NMe₂ is dimethylamide. Si goes to a bridging F that isn't bonded to that Mg atom. In r²SCAN+rVV10 this path's own products lie 1.0 eV above the saddle.", "r²SCAN+rVV10": 0.43, "HSE06-D3(BJ)": 0.47, "rev-vdW-DF2": 0.66, "RPBE": 2.13, "ωB97M-V": 0.45}], "agreement": {"margin": 0.03, "all methods but RPBE": {"on_each_member's_sign": {"agree": 2, "disagree": 1}, "on_each_pair's_order": {"agree": 3, "disagree": 0}}, "all methods": {"on_each_member's_sign": {"agree": 2, "disagree": 1}, "on_each_pair's_order": {"agree": 3, "disagree": 0}}, "HSE06-D3(BJ) against r²SCAN+rVV10": {"on_each_member's_sign": {"agree": 3, "disagree": 0}, "on_each_pair's_order": {"agree": 3, "disagree": 0}, "mean_difference": 0.01, "mean_absolute_difference_as_percent_of_the_mean_size": 4.3, "mean_absolute_difference_in_changes_between_members_as_percent_of_their_mean_size": 4.2}, "rev-vdW-DF2 against r²SCAN+rVV10": {"on_each_member's_sign": {"agree": 2, "disagree": 1}, "on_each_pair's_order": {"agree": 3, "disagree": 0}, "mean_difference": 0.157, "mean_absolute_difference_as_percent_of_the_mean_size": 22.6, "mean_absolute_difference_in_changes_between_members_as_percent_of_their_mean_size": 6.7}, "ωB97M-V against r²SCAN+rVV10": {"on_each_member's_sign": {"agree": 3, "disagree": 0}, "on_each_pair's_order": {"agree": 3, "disagree": 0}, "mean_difference": 0.0167, "mean_absolute_difference_as_percent_of_the_mean_size": 3.4, "mean_absolute_difference_in_changes_between_members_as_percent_of_their_mean_size": 3.0}, "RPBE against r²SCAN+rVV10": {"on_each_member's_sign": {"agree": 2, "disagree": 1}, "on_each_pair's_order": {"agree": 3, "disagree": 0}, "mean_difference": 1.32, "mean_absolute_difference_as_percent_of_the_mean_size": 190.4, "mean_absolute_difference_in_changes_between_members_as_percent_of_their_mean_size": 37.6}}}, {"quantity": "the adsorption energy, in eV", "methods_and_checks": ["A model of a step in thermal atomic layer etching. Materials and reagents are varied systematically, so this pair needn't be a known or workable etch. A star marks what is bound to the surface. Each gas is the one written molecule, though some would condense or form dimers, as those of Al and Ga do strongly. Plane-wave PAW DFT on slabs in the DFT code, with no zero-point terms. A learned potential proposed the structures, r²SCAN+rVV10 converged them, and any other method is a single point on those. This sort missed our check against the temperatures at which chlorosilanes begin to exchange Cl for F on fluoride powders, which tests only an order. Over 14 cases, the path's highest point over the free reagent in r²SCAN+rVV10 put 16 of 22 like pairs (73%) in the measured order, where the mark was 75% and chance gives 50%. No other reagent or sort of surface was tested. Si(CH₃)₄, which doesn't react, lay above SiCl₄ on 5 of the 5 fluorides that have both values, where the mark was 5 of 6. No single step's measured barrier was found. RPBE has no dispersion term, so can put a state that dispersion binds, as it does a large adsorbed molecule, far too high. The methods' agreement is therefore also counted without it. A search with twice the effort and another seed led DFT to a highest saddle or a product over 0.1 eV lower in 8 of 28 repeated cases (by up to 1.19 eV), and to another sort of outcome in 3. On bare oxides alone, it found a lower one in 4 of 7. "], "members": [{"member": "CH₃", "note": "F* + Si(CH₃)₄ → CH₃* + SiF(CH₃)₃. Once the gas had left, the ligand moved to another atom.", "r²SCAN+rVV10": -0.93, "HSE06-D3(BJ)": -0.98, "rev-vdW-DF2": -0.74, "RPBE": 0.13, "ωB97M-V": -0.91}, {"member": "Cl", "note": "F* + SiCl(CH₃)₃ → Cl* + SiF(CH₃)₃. Once the gas had left, the ligand moved to another atom.", "r²SCAN+rVV10": -1.03, "HSE06-D3(BJ)": -1.09, "rev-vdW-DF2": -0.86, "RPBE": 0.01, "ωB97M-V": -1.02}, {"member": "NMe₂", "note": "F* + Si(CH₃)₃(NMe₂) → NMe₂* + SiF(CH₃)₃. NMe₂ is dimethylamide.", "r²SCAN+rVV10": -1.37, "HSE06-D3(BJ)": -1.35, "rev-vdW-DF2": -1.09, "RPBE": 0.27, "ωB97M-V": -1.36}], "agreement": {"margin": 0.03, "all methods but RPBE": {"on_each_member's_sign": {"agree": 3, "disagree": 0}, "on_each_pair's_order": {"agree": 3, "disagree": 0}}, "all methods": {"on_each_member's_sign": {"agree": 0, "disagree": 2, "too_close_to_tell": 1}, "on_each_pair's_order": {"agree": 1, "disagree": 2}}, "HSE06-D3(BJ) against r²SCAN+rVV10": {"on_each_member's_sign": {"agree": 3, "disagree": 0}, "on_each_pair's_order": {"agree": 3, "disagree": 0}, "mean_difference": -0.03, "mean_absolute_difference_as_percent_of_the_mean_size": 3.9, "mean_absolute_difference_in_changes_between_members_as_percent_of_their_mean_size": 18.2}, "rev-vdW-DF2 against r²SCAN+rVV10": {"on_each_member's_sign": {"agree": 3, "disagree": 0}, "on_each_pair's_order": {"agree": 3, "disagree": 0}, "mean_difference": 0.213, "mean_absolute_difference_as_percent_of_the_mean_size": 19.2, "mean_absolute_difference_in_changes_between_members_as_percent_of_their_mean_size": 25.0}, "ωB97M-V against r²SCAN+rVV10": {"on_each_member's_sign": {"agree": 3, "disagree": 0}, "on_each_pair's_order": {"agree": 3, "disagree": 0}, "mean_difference": 0.0133, "mean_absolute_difference_as_percent_of_the_mean_size": 1.2, "mean_absolute_difference_in_changes_between_members_as_percent_of_their_mean_size": 2.3}, "RPBE against r²SCAN+rVV10": {"on_each_member's_sign": {"agree": 0, "disagree": 2, "too_close_to_tell": 1}, "on_each_pair's_order": {"agree": 1, "disagree": 2}, "mean_difference": 1.25, "mean_absolute_difference_as_percent_of_the_mean_size": 112.3, "mean_absolute_difference_in_changes_between_members_as_percent_of_their_mean_size": 136.4}}}, {"quantity": "the reaction energy, in eV", "methods_and_checks": ["A model of a step in thermal atomic layer etching. Materials and reagents are varied systematically, so this pair needn't be a known or workable etch. A star marks what is bound to the surface. Each gas is the one written molecule, though some would condense or form dimers, as those of Al and Ga do strongly. Plane-wave PAW DFT on slabs in the DFT code, with no zero-point terms. A learned potential proposed the structures, r²SCAN+rVV10 converged them, and any other method is a single point on those. This sort missed our check against the temperatures at which chlorosilanes begin to exchange Cl for F on fluoride powders, which tests only an order. Over 14 cases, the path's highest point over the free reagent in r²SCAN+rVV10 put 16 of 22 like pairs (73%) in the measured order, where the mark was 75% and chance gives 50%. No other reagent or sort of surface was tested. Si(CH₃)₄, which doesn't react, lay above SiCl₄ on 5 of the 5 fluorides that have both values, where the mark was 5 of 6. No single step's measured barrier was found. RPBE has no dispersion term, so can put a state that dispersion binds, as it does a large adsorbed molecule, far too high. The methods' agreement is therefore also counted without it. A search with twice the effort and another seed led DFT to a highest saddle or a product over 0.1 eV lower in 8 of 28 repeated cases (by up to 1.19 eV), and to another sort of outcome in 3. On bare oxides alone, it found a lower one in 4 of 7. "], "members": [{"member": "CH₃", "note": "F* + Si(CH₃)₄ → CH₃* + SiF(CH₃)₃. Once the gas had left, the ligand moved to another atom. A first search with the ligand held on the reacting atom put it 0.5 eV higher in r²SCAN+rVV10.", "r²SCAN+rVV10": 1.36, "HSE06-D3(BJ)": 1.34, "rev-vdW-DF2": 1.37, "RPBE": 1.43, "ωB97M-V": 1.34}, {"member": "Cl", "note": "F* + SiCl(CH₃)₃ → Cl* + SiF(CH₃)₃. Once the gas had left, the ligand moved to another atom. A first search with the ligand held on the reacting atom put it 0.5 eV higher in r²SCAN+rVV10.", "r²SCAN+rVV10": -0.05, "HSE06-D3(BJ)": -0.07, "rev-vdW-DF2": 0.06, "RPBE": 0.18, "ωB97M-V": -0.06}, {"member": "NMe₂", "note": "F* + Si(CH₃)₃(NMe₂) → NMe₂* + SiF(CH₃)₃. NMe₂ is dimethylamide.", "r²SCAN+rVV10": 1.38, "HSE06-D3(BJ)": 1.37, "rev-vdW-DF2": 1.4, "RPBE": 1.72, "ωB97M-V": 1.37}], "agreement": {"margin": 0.03, "all methods but RPBE": {"on_each_member's_sign": {"agree": 2, "disagree": 1}, "on_each_pair's_order": {"agree": 2, "disagree": 0, "too_close_to_tell": 1}}, "all methods": {"on_each_member's_sign": {"agree": 2, "disagree": 1}, "on_each_pair's_order": {"agree": 2, "disagree": 0, "too_close_to_tell": 1}}, "HSE06-D3(BJ) against r²SCAN+rVV10": {"on_each_member's_sign": {"agree": 3, "disagree": 0}, "on_each_pair's_order": {"agree": 2, "disagree": 0, "too_close_to_tell": 1}, "mean_difference": -0.0167, "mean_absolute_difference_as_percent_of_the_mean_size": 1.8, "mean_absolute_difference_in_changes_between_members_as_percent_of_their_mean_size": 0.7}, "rev-vdW-DF2 against r²SCAN+rVV10": {"on_each_member's_sign": {"agree": 2, "disagree": 1}, "on_each_pair's_order": {"agree": 2, "disagree": 0, "too_close_to_tell": 1}, "mean_difference": 0.0467, "mean_absolute_difference_as_percent_of_the_mean_size": 5.0, "mean_absolute_difference_in_changes_between_members_as_percent_of_their_mean_size": 7.0}, "ωB97M-V against r²SCAN+rVV10": {"on_each_member's_sign": {"agree": 3, "disagree": 0}, "on_each_pair's_order": {"agree": 2, "disagree": 0, "too_close_to_tell": 1}, "mean_difference": -0.0133, "mean_absolute_difference_as_percent_of_the_mean_size": 1.4, "mean_absolute_difference_in_changes_between_members_as_percent_of_their_mean_size": 0.7}, "RPBE against r²SCAN+rVV10": {"on_each_member's_sign": {"agree": 2, "disagree": 1}, "on_each_pair's_order": {"agree": 2, "disagree": 0, "too_close_to_tell": 1}, "mean_difference": 0.213, "mean_absolute_difference_as_percent_of_the_mean_size": 22.9, "mean_absolute_difference_in_changes_between_members_as_percent_of_their_mean_size": 18.9}}}]}